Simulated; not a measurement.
{"formula": "Sr3Ga2Sn3", "space_group": "Cmcm", "property": "Bader charges", "method": {"name": "r²SCAN, with Bader's analysis of the density", "program": "our DFT code", "known_error": "In our tests on over 100 crystals, our DFT code's and VASP's mean charges of an element differed by 0.01 e in the median, and by about 0.3 e at most, in perchlorates, where our DFT code's match a calculation with all the electrons."}, "notes": ["Sites are numbered by element in the order of the structure's list, and are given only where an element's atoms differ by 0.05 e or more.", "A Bader charge is not an oxidation state: in a salt it's usually smaller, and in an alloy it also counts how the atoms share the space.", "Our own script averages the atoms' charges, and gives any maximum of the density on a bond between two like atoms of a non-metal or metalloid to those atoms.", "Electrons between the atoms, as in an electride, count as an atom's unless the density has a maximum there.", "The values leave out spin–orbit coupling."], "values": {"mean_charges_e": {"Sr": 1.32, "Ga": -0.47, "Sn": -1.01}, "charges_of_unlike_sites_e": {"Sn1": -1.38, "Sn2": -0.83}, "mean_basin_volumes_Å3": {"Sr": 21.7, "Ga": 26.0, "Sn": 39.0}}, "structure": {"cell": {"a": 4.755, "b": 12.261, "c": 16.064}, "sites": [["Sr", "4c", 0, 0.1607, 0.25], ["Sr", "8f", 0, 0.4323, 0.1078], ["Ga", "8f", 0, 0.2605, 0.6017], ["Sn", "4c", 0, 0.8682, 0.25], ["Sn", "8f", 0, 0.1367, 0.0467]], "relaxed_in": "r²SCAN", "starting_structure": "a calculated one from the Alexandria database"}, "ground_state": {"method": "r²SCAN", "program": "our DFT code", "energy_above_hull_meV_per_atom": 83, "magnetic_order": "none"}, "run_times": {"this_property": ["Our DFT code, r²SCAN single point with Bader charges (16 atoms, 192 k-points): 28 s on 16 vCPUs (Intel Xeon)."]}}